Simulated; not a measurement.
{"material": "amorphous SiO₂/largely crystalline HfO₂ with an oxide layer of 75% Ac and 25% Mg", "family": "dipole layers between amorphous silica and largely crystalline hafnia", "design": {"dopant": "Mg", "codopant": "Ac", "share": 75}, "added_cations_1e14_per_cm2": {"Ac": 5.44, "Mg": 1.81}, "method": "Learned potentials made this structure. NEP89 quenched the two films, and PET-MAD relaxed them, and then, with every mass set to 25 u, melted the middle of the stack at 5000 K, held it at 3200 K for 4.5 ps, cooled it to 1400 K in 9 ps and then to 100 K, and relaxed it. r²SCAN at 500 eV (PAW, Γ point, dipole correction) then relaxed it for up to 12 steps, towards 0.12 eV/Å. Atoms tagged 0 stayed where the potentials put them, and those tagged 2 moved as one body. The undoped stacks' and crystalline oxides' values were calculated beforehand in the DFT code, with the same PAW files. A threshold shift is the vacuum step of a blank, which is the same stack with a layer of HfO₂, less this stack's.", "check_against_measurements": "This method missed its check: for six elements, differences between mean shifts were 0.32 V off, where 0.25 was allowed and predicting no change gives 0.44. That supports a large change's direction, and not its size. The other quantities are unchecked. No measured shift was compared for Ac.", "limits": "There is no silicon channel, gate metal or fixed charge, and the layer was put at the interface by hand. The potentials have no explicit long-range electrostatics. PET-MAD's energies favour large dipoles more than r²SCAN's do, so it probably exaggerates differences between layers. The slab's free faces can set its gap. The melt's height is fixed by an assumed volume for each oxide, which the added thickness mostly repeats.", "note": "This is one small glass. Its step scatters from glass to glass by 0.6 to 1.2 V, depending on the layer, so only the mean of many is a prediction. A state's shares are as the DFT code divides it among the atoms, and another division would give other shares.", "zero_of_the_shifts": "The blank only adds HfO₂ to HfO₂, which should shift nothing, yet its vacuum step lies 0.26 ± 0.05 V from that of the stack with no layer, for an unknown cause. So the zero of these shifts is unsure by about that much, and those from the blank were mostly more negative than the measured ones.", "threshold_shift_of_all_cells_V": {"mean": -0.437, "standard_error": 0.076, "cells": 127, "mean_from_the_stack_with_no_layer": -0.168}, "r2SCAN": {"vacuum_step_hafnia_less_silica_eV": -0.381, "slab_gap_eV": 4.072, "highest_filled_state_shares": {"Si": 0.0, "O": 0.95, "Hf": 0.04, "Mg": 0.0, "Ac": 0.01}, "lowest_empty_state_shares": {"Si": 0.01, "O": 0.5, "Hf": 0.48, "Mg": 0.0, "Ac": 0.01}, "threshold_shift_V": -1.159, "largest_force_left_eV_per_angstrom": 0.151, "dopants": {"Ac": {"effective_coordination_number": 6.35, "oxygen_bond_angstrom": 2.583, "share_of_its_oxygens_on_Si": 0.47, "share_of_its_oxygens_on_Hf": 0.62}, "Mg": {"effective_coordination_number": 4.64, "oxygen_bond_angstrom": 2.075, "share_of_its_oxygens_on_Si": 0.9, "share_of_its_oxygens_on_Hf": 0.2}}, "Si_O_Si_bridges": 41, "oxygens_on_one_Si": 14, "O_O_bonds": 0}, "structure_from_the_learned_potentials": {"cell_angstrom": [10.5, 10.5, 30.0], "elements": "Si O Si O O O O Si Si Si O Si Si O O O O O Si O O O Si Si O O Si O O Si Si O Si O O O O O Si O O Si O O O O O Si Si O O O O Si Si O O O O O O Si Si O O O O Si O Si O O O Hf Hf O Hf Hf O Hf Hf O O O O O O O O O Hf Hf Hf O O O O O O O Hf Hf Hf Hf O O O O Hf O O O Hf O O Hf O O O O O Hf O O O O O Hf O O O O Hf O Hf Hf Hf Hf O O O O O Hf O Mg Ac Ac O O O O Mg Ac Ac Ac O O O O O O Ac", "tags": "1111100100001101100111010101011000010011100001010010110000011100101110112221112112112111112221111212111212121111121222121121221211121111121112211111111111111111111", "positions_angstrom": [[6.356, 6.734, 9.89], [9.383, 6.9, 14.104], [5.229, 8.406, 12.032], [3.07, 2.491, 11.431], [7.177, 0.868, 9.708], [4.228, 0.771, 6.19], [3.615, 0.023, 8.544], [0.239, 6.383, 10.284], [8.544, 1.323, 6.306], [1.654, 8.799, 6.81], [7.317, 7.693, 6.287], [6.32, 3.353, 6.342], [10.105, 5.555, 14.825], [7.944, 3.454, 9.7], [10.498, 6.438, 8.731], [3.804, 4.695, 10.629], [9.844, 5.12, 10.76], [3.289, 8.769, 6.641], [4.272, 9.977, 7.16], [6.379, 8.095, 10.827], [9.624, 9.291, 12.85], [0.533, 2.642, 11.691], [1.027, 1.058, 6.021], [6.711, 2.412, 9.361], [3.034, 5.487, 8.207], [5.516, 2.727, 10.412], [7.544, 6.204, 6.93], [4.554, 6.972, 12.473], [8.376, 9.32, 8.17], [4.426, 3.421, 11.373], [8.338, 4.469, 10.91], [3.107, 3.1, 7.316], [0.102, 6.146, 7.151], [7.594, 2.522, 5.757], [7.888, 10.376, 5.89], [1.316, 9.377, 11.481], [9.104, 5.886, 6.623], [1.35, 9.315, 8.352], [1.614, 2.592, 10.564], [9.541, 10.266, 10.284], [1.954, 6.508, 10.523], [2.081, 4.222, 7.851], [1.308, 1.248, 7.627], [0.946, 4.78, 6.844], [2.177, 1.953, 5.243], [3.94, 9.345, 11.782], [8.712, 1.345, 7.95], [10.241, 8.347, 14.04], [7.343, 9.203, 6.89], [6.665, 4.953, 6.349], [8.285, 3.901, 12.399], [1.139, 9.95, 5.763], [3.45, 1.736, 14.751], [3.379, 5.91, 9.725], [8.544, 0.18, 9.074], [5.803, 9.532, 7.282], [6.145, 2.661, 7.82], [0.892, 7.412, 6.502], [7.179, 6.339, 8.508], [8.909, 4.43, 14.964], [1.53, 3.648, 9.314], [10.243, 9.213, 11.325], [2.012, 0.276, 8.738], [4.918, 3.121, 5.505], [7.067, 5.61, 10.892], [10.025, 1.533, 5.661], [1.678, 1.03, 10.086], [5.498, 9.048, 14.863], [10.013, 7.652, 10.93], [3.613, 2.255, 6.016], [4.745, 6.758, 9.544], [10.09, 9.008, 15.507], [2.06, 9.724, 22.908], [9.066, 8.052, 24.038], [0.327, 5.616, 22.43], [0.283, 6.32, 20.498], [9.117, 2.63, 21.727], [4.858, 1.324, 16.048], [9.075, 4.626, 22.936], [5.193, 6.185, 16.891], [5.508, 7.636, 20.063], [7.317, 6.807, 24.166], [7.005, 3.168, 18.183], [7.269, 1.355, 21.619], [5.564, 1.66, 23.612], [3.731, 6.811, 20.439], [0.325, 3.689, 21.397], [0.148, 6.156, 16.234], [9.078, 6.615, 18.556], [5.205, 2.19, 19.83], [3.807, 0.325, 23.445], [7.308, 0.324, 23.457], [5.563, 8.061, 24.032], [2.489, 9.576, 19.58], [3.821, 3.832, 21.237], [3.276, 6.397, 16.491], [0.188, 9.059, 20.404], [3.818, 9.247, 24.748], [4.009, 3.024, 17.11], [9.067, 1.656, 23.628], [0.641, 0.463, 19.66], [0.255, 1.825, 16.374], [3.914, 3.725, 18.956], [3.827, 5.619, 22.428], [2.189, 4.63, 18.992], [2.066, 1.66, 23.61], [7.29, 6.51, 20.455], [2.055, 7.154, 22.232], [7.636, 4.946, 18.96], [3.865, 1.254, 21.69], [2.246, 1.817, 19.807], [0.545, 1.752, 14.433], [2.059, 2.719, 21.831], [5.577, 4.633, 22.925], [5.876, 7.719, 18.108], [0.306, 0.322, 23.455], [5.557, 7.153, 22.226], [3.816, 6.805, 24.169], [5.378, 9.593, 20.181], [0.312, 9.242, 24.757], [5.201, 4.956, 15.316], [3.957, 0.44, 19.698], [7.306, 9.245, 24.757], [8.267, 9.117, 19.037], [2.076, 4.63, 22.927], [0.317, 6.802, 24.175], [7.396, 3.864, 21.056], [7.332, 5.617, 22.428], [9.396, 1.535, 19.865], [3.904, 9.402, 14.96], [4.569, 0.453, 17.828], [5.565, 9.725, 22.896], [7.718, 3.413, 16.346], [0.482, 1.19, 21.67], [0.498, 5.248, 18.135], [9.159, 7.74, 20.198], [5.599, 2.707, 21.824], [2.062, 8.056, 24.037], [8.83, 1.782, 16.687], [1.336, 7.246, 18.359], [0.804, 0.355, 17.637], [9.069, 7.149, 22.23], [9.06, 9.72, 22.911], [1.87, 7.723, 20.192], [5.982, 7.563, 15.419], [2.541, 7.868, 12.154], [2.005, 8.428, 16.402], [2.383, 0.525, 12.992], [0.709, 4.838, 13.905], [0.967, 3.615, 16.764], [4.869, 3.817, 12.838], [5.28, 5.196, 18.787], [10.08, 3.254, 13.234], [6.45, 5.513, 13.49], [2.933, 4.148, 15.074], [7.302, 0.873, 18.96], [6.341, 2.465, 15.427], [6.254, 10.182, 15.745], [1.35, 8.062, 13.85], [7.302, 5.488, 16.979], [6.067, 9.006, 13.309], [9.4, 4.137, 18.594], [8.15, 8.048, 16.815]]}, "structure_after_r2SCAN": {"cell_angstrom": [10.5, 10.5, 30.0], "elements": "Si O Si O O O O Si Si Si O Si Si O O O O O Si O O O Si Si O O Si O O Si Si O Si O O O O O Si O O Si O O O O O Si Si O O O O Si Si O O O O O O Si Si O O O O Si O Si O O O Hf Hf O Hf Hf O Hf Hf O O O O O O O O O Hf Hf Hf O O O O O O O Hf Hf Hf Hf O O O O Hf O O O Hf O O Hf O O O O O Hf O O O O O Hf O O O O Hf O Hf Hf Hf Hf O O O O O Hf O Mg Ac Ac O O O O Mg Ac Ac Ac O O O O O O Ac", "tags": "1111100100001101100111010101011000010011100001010010110000011100101110112221112112112111112221111212111212121111121222121121221211121111121112211111111111111111111", "positions_angstrom": [[6.364, 6.774, 9.876], [9.698, 6.948, 14.056], [5.348, 8.486, 12.028], [3.037, 2.617, 11.456], [7.181, 0.866, 9.705], [4.228, 0.771, 6.19], [3.615, 0.023, 8.544], [0.268, 6.38, 10.282], [8.544, 1.323, 6.306], [1.654, 8.799, 6.81], [7.317, 7.693, 6.287], [6.32, 3.353, 6.342], [10.355, 5.571, 14.811], [7.937, 3.452, 9.688], [10.498, 6.438, 8.731], [3.935, 4.732, 10.559], [9.867, 5.112, 10.732], [3.289, 8.769, 6.641], [4.272, 9.977, 7.16], [6.441, 8.15, 10.766], [9.912, 9.375, 12.822], [0.487, 2.621, 11.656], [1.027, 1.058, 6.021], [6.698, 2.41, 9.379], [3.034, 5.487, 8.207], [5.514, 2.694, 10.449], [7.544, 6.204, 6.93], [4.622, 7.053, 12.381], [8.376, 9.32, 8.17], [4.446, 3.466, 11.392], [8.356, 4.476, 10.885], [3.107, 3.1, 7.316], [0.102, 6.146, 7.151], [7.594, 2.522, 5.757], [7.888, 10.376, 5.89], [1.45, 9.324, 11.232], [9.104, 5.886, 6.623], [1.35, 9.315, 8.352], [1.605, 2.631, 10.566], [9.575, 10.261, 10.252], [1.986, 6.49, 10.496], [2.081, 4.222, 7.851], [1.308, 1.248, 7.627], [0.946, 4.78, 6.844], [2.177, 1.953, 5.243], [4.101, 9.481, 11.85], [8.712, 1.345, 7.95], [10.534, 8.398, 13.998], [7.343, 9.203, 6.89], [6.665, 4.953, 6.349], [8.308, 3.94, 12.38], [1.139, 9.95, 5.763], [3.577, 1.565, 14.683], [3.415, 5.935, 9.702], [8.544, 0.18, 9.074], [5.803, 9.532, 7.282], [6.145, 2.661, 7.82], [0.892, 7.412, 6.502], [7.179, 6.339, 8.508], [9.104, 4.488, 14.917], [1.523, 3.671, 9.306], [10.365, 9.206, 11.244], [2.012, 0.276, 8.738], [4.918, 3.121, 5.505], [7.098, 5.638, 10.851], [10.025, 1.533, 5.661], [1.736, 1.081, 10.071], [5.95, 8.925, 14.913], [10.025, 7.645, 10.925], [3.613, 2.255, 6.016], [4.753, 6.83, 9.498], [10.444, 9.048, 15.465], [2.504, 9.734, 22.855], [9.51, 8.063, 23.986], [0.771, 5.626, 22.377], [0.752, 6.346, 20.465], [9.554, 2.601, 21.611], [5.032, 1.032, 15.967], [9.52, 4.637, 22.883], [5.564, 6.049, 16.91], [5.958, 7.646, 20.02], [7.761, 6.818, 24.113], [7.398, 3.228, 18.087], [7.708, 1.339, 21.573], [6.008, 1.671, 23.56], [4.183, 6.82, 20.404], [0.775, 3.672, 21.402], [0.443, 6.187, 16.197], [9.59, 6.626, 18.524], [5.646, 2.149, 19.773], [4.251, 0.335, 23.392], [7.752, 0.335, 23.404], [6.008, 8.071, 23.979], [2.888, 9.59, 19.519], [4.259, 3.818, 21.199], [3.71, 6.223, 16.192], [0.589, 9.06, 20.259], [4.263, 9.257, 24.696], [4.21, 2.805, 17.038], [9.511, 1.667, 23.576], [1.082, 0.475, 19.589], [0.421, 1.906, 16.342], [4.198, 3.552, 18.879], [4.271, 5.63, 22.376], [2.551, 4.579, 18.971], [2.51, 1.671, 23.558], [7.709, 6.465, 20.397], [2.499, 7.164, 22.179], [8.115, 4.892, 18.954], [4.302, 1.234, 21.641], [2.723, 1.836, 19.738], [0.68, 1.87, 14.396], [2.507, 2.728, 21.791], [6.021, 4.643, 22.873], [6.1, 7.649, 18.051], [0.75, 0.333, 23.403], [6.001, 7.163, 22.173], [4.26, 6.816, 24.116], [5.787, 9.568, 20.206], [0.756, 9.253, 24.704], [5.925, 4.634, 15.461], [4.404, 0.388, 19.688], [7.75, 9.256, 24.704], [8.486, 9.021, 19.073], [2.52, 4.641, 22.874], [0.761, 6.812, 24.122], [7.802, 3.846, 21.024], [7.776, 5.627, 22.375], [9.811, 1.497, 19.812], [4.422, 9.454, 15.19], [5.072, 0.366, 17.845], [6.01, 9.736, 22.844], [7.665, 3.497, 16.149], [0.943, 1.17, 21.604], [0.876, 5.24, 18.15], [9.567, 7.744, 20.15], [6.052, 2.701, 21.75], [2.507, 8.066, 23.984], [9.027, 1.97, 16.572], [1.902, 7.159, 18.295], [1.067, 0.446, 17.584], [9.514, 7.16, 22.178], [9.504, 9.73, 22.858], [2.315, 7.721, 20.13], [6.32, 7.372, 15.329], [2.718, 7.952, 12.029], [2.362, 8.277, 16.281], [2.291, 0.578, 12.948], [0.934, 4.836, 13.873], [1.202, 3.662, 16.751], [4.891, 3.909, 12.846], [5.522, 5.041, 18.674], [10.158, 3.318, 13.259], [6.598, 5.628, 13.419], [3.202, 4.001, 15.044], [7.687, 0.888, 18.767], [6.528, 2.089, 15.408], [6.856, 9.896, 15.815], [1.643, 8.184, 13.727], [7.717, 5.558, 17.056], [6.309, 8.9, 13.293], [9.894, 4.151, 18.945], [8.496, 8.004, 16.779]]}, "run_times": ["melt and quench of 2 cells with the learned potential PET-MAD, 64 runs (163 atoms): 2,132 to 4,833 s each on 4 vCPUs (AMD EPYC, Intel Xeon).", "r²SCAN relaxation, 127 runs (163 atoms): 269 to 2,180 s each on 16 vCPUs (AMD EPYC, Intel Xeon).", "HSE06 single point, 4 runs (163 atoms): 701 to 1,604 s each on 16 vCPUs (AMD EPYC, Intel Xeon)."]}